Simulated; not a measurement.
{"material": "amorphous Ge₈Se₅₀Te₄₂", "nominal_atomic_percent": {"Ge": 8.0, "Se": 50.0, "Te": 42.0}, "how_its_cells_were_made": "A learned potential (a NEP) cooled 6 melts of about 100 atoms (starting temperature 1200 K) at 0.7 K/ps, under 0.3 GPa, and another, PET-MAD, annealed them. VASP, in r²SCAN+rVV10 without spin, then relaxed each glass's atoms and volume at 0 K. The melts were cooled under a load, which was chosen to bring six trial glasses near their measured densities. So fast a quench leaves more disorder than a real glass has, and the composition may really crystallise or unmix.", "cell": "Number 4 of 5. One cell's values scatter about the glass's.", "atoms_in_the_cell": {"Ge": 8, "Se": 50, "Te": 42}, "structure": {"method": "A learned potential's quench, last relaxed in r²SCAN+rVV10 by our DFT code.", "cubic_cell_side_angstrom": 14.856, "positions_angstrom": {"Ge": [[9.17, 4.28, 3.12], [8.38, 6.28, 13.51], [13.37, 7.36, 8.5], [12.52, 3.95, 8.23], [6.72, 3.98, 0.6], [12.45, 10.9, 8.72], [3.37, 3.48, 1.37], [5.6, 3.7, 8.53]], "Se": [[13.5, 12.89, 8.07], [10.64, 3.23, 1.64], [9.8, 4.03, 10.38], [0.73, 7.28, 11.97], [10.48, 14.54, 3.31], [7.08, 10.15, 2.06], [10.11, 11.41, 8.93], [10.6, 5.85, 4.21], [8.16, 2.84, 4.74], [3.97, 12.22, 12.74], [11.76, 6.01, 7.42], [0.61, 6.32, 8.49], [3.08, 11.49, 2.74], [7.46, 5.64, 2.13], [12.74, 7.91, 10.73], [9.79, 6.88, 11.73], [8.66, 10.06, 12.33], [7.1, 1.85, 8.14], [12.85, 5.28, 14.05], [1.39, 13.4, 10.79], [5.85, 4.28, 10.81], [9.65, 10.61, 6.01], [4.41, 7.59, 2.69], [5.07, 13.97, 5.13], [13.07, 8.5, 2.07], [3.37, 9.36, 9.49], [3.57, 1.79, 11.64], [13.84, 7.23, 3.91], [8.25, 3.9, 13.66], [14.84, 11.75, 14.44], [4.6, 4.69, 14.64], [13.31, 10.29, 10.87], [6.29, 7.37, 13.6], [4.4, 3.42, 3.5], [5.73, 0.04, 9.0], [14.38, 1.27, 6.8], [2.84, 1.36, 0.45], [7.58, 7.61, 4.74], [1.27, 4.5, 1.9], [1.5, 0.17, 7.48], [11.26, 10.92, 0.36], [14.8, 3.57, 7.66], [6.23, 5.39, 6.99], [12.94, 9.25, 7.08], [2.04, 6.18, 5.43], [11.13, 2.42, 7.1], [2.9, 7.42, 13.08], [9.62, 7.33, 0.48], [12.17, 4.11, 10.62], [3.27, 3.46, 8.14]], "Te": [[1.63, 0.35, 2.49], [1.89, 3.77, 4.32], [1.53, 9.54, 7.75], [5.71, 9.36, 4.01], [10.38, 10.46, 2.69], [5.61, 9.01, 8.12], [13.56, 3.0, 4.26], [1.9, 7.73, 3.46], [1.6, 0.4, 12.55], [5.21, 10.89, 14.7], [11.34, 1.67, 12.88], [8.67, 12.76, 2.89], [4.64, 13.58, 2.7], [3.43, 1.45, 6.47], [0.55, 4.86, 11.13], [12.43, 5.07, 2.58], [6.26, 8.17, 11.12], [1.45, 12.27, 4.56], [3.01, 11.71, 6.73], [8.6, 8.48, 6.86], [11.68, 13.49, 5.33], [14.11, 7.55, 14.66], [6.83, 1.69, 1.87], [6.43, 11.63, 8.47], [10.44, 13.02, 10.94], [4.31, 6.32, 10.41], [2.12, 9.17, 14.82], [10.99, 0.31, 8.77], [13.81, 1.12, 2.26], [10.68, 8.79, 13.5], [7.59, 0.38, 14.44], [7.64, 11.89, 13.76], [13.6, 13.9, 13.76], [8.56, 4.34, 6.76], [9.42, 1.49, 10.72], [5.63, 0.32, 11.51], [7.34, 12.21, 5.89], [0.05, 3.81, 13.77], [10.31, 14.51, 14.42], [1.73, 11.06, 12.61], [13.51, 13.39, 10.84], [12.79, 11.5, 3.77]]}}, "density": {"method": "The volume that VASP's r²SCAN+rVV10 gave after the learned potential's quench.", "known_error": "It was about 4% under the measured density in 32 chalcogenide glasses and films.", "g_per_cm3": 5.01}, "thermal_conductivity": {"method": "Calculated by the harmonic theory of Allen and Feldman, in r²SCAN+rVV10 without spin, by our plane-wave PAW DFT code. That relaxed the cell's atoms again at its volume, to 0.003 eV/Å, and found its force constants by perturbation theory, at 300 eV and Γ. They were interpolated to 4×4×4 wavevectors, with the long-ranged forces of the Born charges. A mode's diffusivity sums its couplings to the others by the heat flux, and we gave that sum's delta function a Gaussian's standard deviation of 0.31 meV, which is four spacings of the lower half of the modes. The modes have Bose–Einstein statistics, and the structure is frozen at every temperature. Anharmonicity, the long free paths of sound waves, any electrons' heat and a film's interfaces are left out.", "known_error": "It usually reads low, and it failed its check on changes. For about 35 chalcogenide glasses and films at room temperature, it gave a median of about 0.75 of the measured value, and 0.6 to 1.15 for eight in ten. Most bulk selenides read about 0.7, as did Ge₂Sb₂Te₅, the best-measured film, while one laboratory's films and two Te-rich glasses mostly read high. It followed the changes among bulk Ge–Ga–Se glasses, but among like tellurides it did worse than assuming none. Other temperatures are unchecked, and many such glasses soften or crystallise below 600 K.", "cautions": ["Some of these results are doubtful; see the notes after them."], "at_300_k_w_per_m_k": 0.141, "along_x_y_and_z_at_300_k_w_per_m_k": [0.154, 0.141, 0.127], "by_temperature_w_per_m_k": {"100 K": 0.132, "150 K": 0.137, "200 K": 0.139, "250 K": 0.14, "300 K": 0.141, "400 K": 0.142, "500 K": 0.142, "600 K": 0.142}, "notes_on_the_results": {"cautions": ["In this cell, some interpolated modes away from Γ are imaginary, and are left out."]}}, "dielectric_response": {"method": "Perturbation theory in r²SCAN+rVV10 by our DFT code, on one shifted k-point, with the ions' part from the harmonic modes at Γ. One soft mode can dominate that part in a cell.", "known_error": "These weren't checked against measurements, and defect levels in a quenched cell's gap can inflate them. In 99 chalcogenide cells the electronic constant was a median 6% above that of a method in VASP, and the static one 9%. In this cell, the program warned that the k-points may be too few for this response.", "electronic_dielectric_constant": 12.1, "static_dielectric_constant": 26.4, "mean_born_charges_e": {"Ge": 2.54, "Se": -1.18, "Te": 0.92}}, "notes_on_the_results": {"remarks": ["One melt gave no relaxation. The relaxation stalled."]}, "run_times": ["r²SCAN+rVV10 relaxation, perturbation theory with a field and Allen–Feldman sums in our DFT code (100 atoms): 3,430 s on 16 vCPUs (AMD EPYC)."]}